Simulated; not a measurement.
{"formula": "C12H19Cl3O2", "space_group": "P2_1", "property": "Bader charges", "method": {"name": "r²SCAN+rVV10, with Bader's analysis of the density", "program": "our DFT code", "known_error": "In our tests on over 100 crystals, our DFT code's and VASP's mean charges of an element differed by 0.01 e in the median, and by about 0.3 e at most, in perchlorates, where our DFT code's match a calculation with all the electrons."}, "notes": ["Sites are numbered by element in the order of the structure's list, and are given only where an element's atoms differ by 0.05 e or more.", "A Bader charge is not an oxidation state: in a salt it's usually smaller, and in an alloy it also counts how the atoms share the space.", "Our own script averages the atoms' charges, and gives any maximum of the density on a bond between two like atoms of a non-metal or metalloid to those atoms.", "The remaining notes are on the crystal's structure and ground state.", "In a crystal of molecules, the gap in r²SCAN+rVV10 was typically 35 to 45% narrower than by G₀W₀ in our tests."], "structure": {"cell": {"a": 9.487, "b": 5.862, "c": 12.893, "beta": 107.02}, "sites": [["C", "2a", 0.0145, -0.0026, 0.265], ["C", "2a", 0.0373, 0.3271, 0.8262], ["C", "2a", 0.1094, 0.1203, 0.7927], ["C", "2a", 0.107, 0.5613, 0.6847], ["C", "2a", 0.1587, 0.3826, 0.0134], ["C", "2a", 0.1753, 0.3517, 0.6467], ["C", "2a", 0.2281, 0.5722, 0.494], ["C", "2a", 0.2309, 0.1875, 0.7427], ["C", "2a", 0.2942, 0.4126, 0.59], ["C", "2a", 0.2945, 0.5, 0.0937], ["C", "2a", 0.345, 0.1971, 0.5441], ["C", "2a", 0.4286, 0.528, 0.6676], ["H", "2a", 0.0223, 0.0264, 0.7336], ["H", "2a", 0.0579, 0.1476, 0.2348], ["H", "2a", 0.0516, 0.7795, 0.1406], ["H", "2a", 0.0612, 0.6785, 0.6172], ["H", "2a", 0.1067, 0.9171, 0.3259], ["H", "2a", 0.0862, 0.2639, 0.5851], ["H", "2a", 0.1304, 0.4954, 0.4373], ["H", "2a", 0.1512, 0.0061, 0.8621], ["H", "2a", 0.1964, 0.7369, 0.5197], ["H", "2a", 0.1932, 0.6551, 0.7448], ["H", "2a", 0.2519, 0.1103, 0.4873], ["H", "2a", 0.2763, 0.0329, 0.7177], ["H", "2a", 0.3086, 0.6057, 0.45], ["H", "2a", 0.321, 0.2679, 0.8054], ["H", "2a", 0.4006, 0.0762, 0.6072], ["H", "2a", 0.4003, 0.6897, 0.6985], ["H", "2a", 0.423, 0.244, 0.4999], ["H", "2a", 0.4816, 0.42, 0.7369], ["H", "2a", 0.5109, 0.5642, 0.6256], ["O", "2a", 0.0832, 0.2478, 0.0432], ["O", "2a", 0.1492, 0.4449, 0.9139], ["Cl", "2a", 0.2926, 0.4577, 0.2289], ["Cl", "2a", 0.2983, 0.7963, 0.0677], ["Cl", "2a", 0.4524, 0.3644, 0.0723]], "relaxed_in": "r²SCAN+rVV10", "starting_structure": "a measured one from the Crystallography Open Database"}, "values": {"mean_charges_e": {"C": 0.23, "H": 0.01, "O": -1.17, "Cl": -0.16}, "charges_of_unlike_sites_e": {"C1": 0.02, "C2": 0.39, "C3": 0.02, "C4": 0.01, "C5": 1.81, "C6": 0.04, "C7": -0.02, "C8": 0.01, "C9": 0.09, "C10": 0.38, "C11": -0.02, "C12": -0.02, "H1": 0.01, "H2": 0.04, "H3": 0.07, "H4": -0.01, "H5": 0.01, "H6": -0.03, "H7": -0.01, "H8": 0.03, "H9": 0.0, "H10": 0.0, "H11": -0.01, "H12": 0.0, "H13": 0.0, "H14": 0.01, "H15": 0.01, "H16": 0.0, "H17": 0.0, "H18": 0.01, "H19": 0.0, "O1": -1.2, "O2": -1.14}, "mean_basin_volumes_Å3": {"C": 7.6, "H": 6.8, "O": 15.0, "Cl": 28.8}}, "ground_state": {"method": "r²SCAN+rVV10", "program": "our DFT code", "energy_above_hull_meV_per_atom": 145, "magnetic_order": "none"}, "notes_on_the_results": {"notes": ["The remaining notes are on the crystal's structure and ground state.", "Its volume ends 5% smaller than in the measured structure from which it began. The calculation leaves out thermal and zero-point expansion."]}, "run_times": {"this_property": ["Our DFT code, r²SCAN+rVV10 single point with Bader charges (72 atoms, 60 k-points): 59 s on 16 vCPUs (Intel Xeon)."]}}